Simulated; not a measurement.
{"formula": "Ba4La2RuSbO12", "space_group": "C2/m", "property": "Mössbauer parameters", "of": {"nucleus": "99Ru"}, "method": {"name": "r²SCAN", "program": "dft", "known_error": "In our tests its isomer shifts missed 11 measured ones by 0.06 mm/s on average, of a range of 1.9."}, "notes": ["The parameters are for atoms at rest. Velocities are for the γ ray of 89.4 keV. The coupling is eQVzz, for the excited level's tabulated quadrupole moment Q of +231 mb (Stone, IAEA, INDC(NDS)-0833, 2021).", "The hyperfine field rests on the calculated magnetic order, leaves out its orbital and dipolar parts, which can be as large, and isn't given as a value. In our tests on two oxides, with parallel spins, it was 0.9 and 2.9 times the measured one.", "The isomer shift is against Ru metal, from the density at the nucleus by a straight line that is fitted to the measured shifts of 11 sites. Four of those are complex ions, which we calculated in salts of our own choice. We haven't compared this nucleus's calculated couplings with measured ones.", "Spin–orbit coupling is left out, which can move the gradients at and beside Sb. In our tests it moved some heavy elements' by next to nothing, and Bi's in Bi₂Se₃ by over half.", "The gradients are those of the magnetic state, whose order, uneven filling of the orbitals or slight distortion can give a site a gradient or an asymmetry that the structure's symmetry forbids.", "The gradient at Ru depends on how its open d shell is filled, which spin–orbit coupling, left out here, can change. In our tests on four salts of Fe with nearly degenerate d orbitals, the splittings were mostly 1.6 to 3 times too large.", "Where the asymmetry is near 1, the signs and Vzz's axis say little.", "The remaining notes are on the crystal's structure and ground state.", "The magnetic orders were compared without spin–orbit coupling, which is strong on Ru, and can change which is lowest.", "r²SCAN can choose the wrong magnetic order, or give one to a crystal that really has none."], "caution": "The crystal's structure or ground state is in some doubt; see the notes after the results.", "structure": {"cell": {"a": 10.494, "b": 6.062, "c": 10.58, "beta": 108.97}, "sites": [["Ba", "4i", 0.1222, 0, 0.371], ["Ba", "4i", 0.3707, 0, 0.1155], ["La", "4i", 0.2511, 0, 0.7482], ["Ru", "2a", 0, 0, 0], ["Sb", "2d", 0, 0.5, 0.5], ["O", "4i", 0.0932, 0, 0.8659], ["O", "4i", 0.4212, 0, 0.6479], ["O", "8j", 0.1245, 0.2279, 0.1009], ["O", "8j", 0.131, 0.2678, 0.5952]], "relaxed_in": "r²SCAN", "starting_structure": "a calculated one from the Materials Project"}, "values": {"sites": {"Ru": {"isomer_shift_mm_per_s": 0.08, "quadrupole_coupling_mm_per_s": -0.04, "Vzz_1e21_V_per_m2": -0.48, "asymmetry": 0.83, "Vzz_axis": "at 47° to its shortest bond (to O)", "contact_hyperfine_field_T": null}}}, "ground_state": {"method": "r²SCAN", "program": "dft", "energy_above_hull_meV_per_atom": 0, "magnetic_order": "antiferromagnetic"}, "notes_on_the_results": {"notes": ["At Ru the calculation gives a contact hyperfine field of size 50.2 T.", "By Löwdin's projections, Ru's d orbitals hold 5.92 electrons, and dxy + dx²−y² − (dxz + dyz)/2 − dz² is +0.01, with z along the axis of Vzz. These counts move charge from anions to cations, so they compare only between sites with like neighbours, and to about 0.03 electron. A positive imbalance makes Vzz more positive, but uneven p orbitals, which aren't counted, often outweigh it.", "The remaining notes are on the crystal's structure and ground state.", "The crystal's relaxation began in space group P-1 with 20 atoms in the primitive cell, and ended within 0.03 Å of the higher symmetry of space group C2/m.", "A non-collinear magnetic order, of which none was calculated, is likely to be lower.", "Without a U, the gap in r²SCAN of a compound with moments on an open d shell can be several times too narrow."]}, "run_times": {"this_property": ["r²SCAN single point with electric field gradients (40 atoms, 72 k-points, spin-polarised): 1.7 min on 16 vCPUs (AMD EPYC).", "r²SCAN single point (40 atoms, 72 k-points, spin-polarised): 2.2 min on 16 vCPUs (AMD EPYC).", "Together these used 62 vCPU-minutes."]}}